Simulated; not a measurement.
{"formula": "SrTi(BO3)2", "space_group": "R-3", "property": "effective masses", "method": {"name": "r²SCAN without spin–orbit coupling or phonons, as the bare bands' conductivity masses, averaged over each edge's carriers at 300 K", "program": "The DFT code and BoltzTraP2 26.3.1"}, "notes": ["A carrier's mass is the harmonic mean over directions.", "The distance to the next band is the least at one k-point, among the states within 0.1 eV of the edge.", "Coordinates of k are in the reciprocal axes of the conventional cell.", "The remaining notes are on the crystal's structure and ground state.", "In a wide-gap oxide of Ti, V, Nb, Ta, Mo or W, the gap in r²SCAN is typically 0 to 15% below the measured edge of absorption, by our tests."], "caution": "Some of these results are doubtful; see the notes after them.", "values": {"electron_mass_mₑ": 4.0, "electron_masses_by_direction_mₑ": {"in the ab plane": 2.7, "along c": 38}, "electron_density_of_states_mass_mₑ": 4.8, "effective_density_of_conduction_states_at_300_K_per_cm3": 2.7e+20, "conduction_bottom_at": "Γ", "distance_to_the_next_conduction_band_eV": 0.12, "hole_mass_mₑ": 2.4, "hole_masses_by_direction_mₑ": {"in the ab plane": 1.9, "along c": 4.7}, "hole_density_of_states_mass_mₑ": 5.8, "effective_density_of_valence_states_at_300_K_per_cm3": 3.5e+20, "valence_top_at": "zone-boundary point k = (0, 0.5, 1)", "distance_to_the_next_valence_band_eV": 0.17}, "structure": {"cell": {"a": 4.916, "c": 16.144}, "sites": [["Sr", "3a", 0, 0, 0], ["Ti", "3b", 0, 0, 0.5], ["B", "6c", 0, 0, 0.2352], ["O", "18f", 0.026, 0.4291, 0.9045]], "relaxed_in": "r²SCAN", "starting_structure": "a calculated one, made by putting other elements into a structure from the Materials Project or the Crystallography Open Database and relaxing it with the learned potential PET-OMat"}, "ground_state": {"method": "r²SCAN", "program": "dft", "energy_above_hull_meV_per_atom": 8, "magnetic_order": "none"}, "notes_on_the_results": {"on_the_method": {"known_error": "We have no test on bands as narrow as its electrons', whose masses depend strongly on the functional, and whose real carriers often hop as small polarons, while in our tests the holes' masses of nine semiconductors were 13% off HSE06's."}}, "run_times": {"this_property": ["r²SCAN single point with band energies (10 atoms, 98 k-points, bands at 114 k-points): 11 s on 4 vCPUs (AMD EPYC).", "r²SCAN single point with band energies, 4 runs (10 atoms, 98 k-points): from 7 s (bands at 260 k-points) to 10 s (bands at 320 k-points) on 16 vCPUs (AMD EPYC), summing to 35 s.", "BoltzTraP2, band interpolation and Boltzmann transport (10 atoms, 7 bands, 634 irreducible k-points): 21 s on 4 vCPUs (AMD EPYC).", "Together these used 11 vCPU-minutes."]}}